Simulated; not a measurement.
{"material": "amorphous Nb₀.₉Ti₀.₁O₂.₄₅ on SiGe", "family": "amorphous insulators on silicon, germanium and other cubic channels", "design": {"channel": "SiGe", "host": "Nb", "guest": "Ti", "share": 0.1, "nitrogen": 0}, "what": "one periodic stack of amorphous Nb₀.₉Ti₀.₁O₂.₄₅ and SiGe(001), with two interfaces", "formula": "Nb30Ti3Ge44O97Si44", "method": "A stack is periodic, with two abrupt interfaces on SiGe(001), and has no native oxide, interlayer, hydrogen or fixed charge. The insulator has just enough extra anions to take the electrons of the faces' cut bonds. The channel is an unstrained, ordered cell of eight atoms, and not a random alloy. The insulator was melted and quenched between the faces by the learned potential PET-MAD, with every mass set to 25 u, under restraints that keep the channel whole, its back bonds free of anions, the anions apart and the film unpolarised. Then r²SCAN relaxed it for up to about eight steps at one k-point, with the channel's inner planes held, and lined up the two sides by the potentials at their atoms. The insulator's edges are medians over 6 cells of the glass alone, which PET-MAD quenched and r²SCAN relaxed. They are from PBE0 with 1/ε∞ of exact exchange, in one snapshot of PET-MAD's zero-point and 300 K vibrations. The channel's edges are HSE06's at r²SCAN's lattice, with the valence edge raised as spin–orbit coupling raises r²SCAN's. The code is our DFT code, but for the channel's lattice and spin–orbit shift and the glass's ε∞, which are VASP's.", "check_against_measurements": {"summary": "This method failed its check, against internal photoemission from one group on 12 channels and photoemission from seven groups on silicon. Between channels, a change in the insulator's conduction edge over the channel's valence edge was 0.68 eV off (root mean square), where 0.5 was allowed and predicting no change gives 0.70. A change of insulator was 0.69 eV off for electrons, against 0.64, and 0.87 for holes, against 0.92. Without silica, both were about twice as far off as predicting no change. Against internal photoemission, the conduction edges of insulators other than silica lay 0.5 eV too low on silicon, on average, and 0.5 eV too high on germanium. Barriers for holes were 0.7 eV too high on average, and Al₂O₃'s and HfO₂'s on silicon 0.9 to 2.3 eV too high. Nine of the alloy channels weren't compared, SiGe among them. The channel's gap, which the barrier for electrons subtracts, is unchecked, as are the density, the permittivity and the bonds.", "properties": {}}, "caveats": ["The potential feels no long-range field, and it sets where the ions near the interface end up, and so the interface's dipole. Melting eight pairs again in r²SCAN moved their mean barriers by up to 0.7 eV, and the standard errors leave that out.", "A stack has a gap if r²SCAN gives it over 0.3 eV at its one k-point. The others are averaged in, and the mean is unsound if they are the majority.", "By our own rule, a cell is partly crystallised if its cations' strongest Bragg peak is over half a perfect crystal's. Glassy ones have 0.15 to 0.4 of it, and some lie between.", "The hybrid's gaps of these glasses can miss those of real films by about 2 eV either way. Silica's is 9.9 eV against a measured 8.9 (Afanas'ev and Stesmans, 2000)."], "this_stack": {"electron_barrier_ev": 0.071, "hole_barrier_ev": 4.452, "r2scan_gap_at_one_k_point_ev": 0.059}, "mean_of_all_stacks": {"electron_barrier_ev": 0.386, "hole_barrier_ev": 4.137, "percent_with_a_gap": 60.0}, "partly_crystallised": false, "strongest_bragg_peak_of_the_cations": 0.338, "mean_atom_of_the_channel_faces": {"bonds_to_insulator_anions": 2.125, "bonds_to_insulator_cations": 0.062, "bonds_along_the_face": 0.0, "share_with_under_four_bonds": 0.062}, "largest_force_left_ev_angstrom": 0.096, "quench_ps": 13.8, "structure_from_learned_potential": {"lattice_angstrom": [[11.106, 0.0, 0.0], [0.0, 11.106, 0.0], [0.0, 0.0, 36.031]], "sites_fractional": [["Si", 0.9747, 0.9152, 0.4097], ["Ge", 0.2172, 0.2535, 0.3761], ["Si", 0.9994, 0.523, 0.4042], ["Ge", 0.3056, 0.7952, 0.3919], ["Si", 0.509, 0.002, 0.3825], ["Ge", 0.7257, 0.1996, 0.3878], ["Si", 0.5426, 0.5497, 0.3931], ["Ge", 0.7534, 0.7498, 0.3775], ["Si", 0.1047, 0.4005, 0.3441], ["Ge", 0.3767, 0.1301, 0.3477], ["Si", 0.1136, 0.8835, 0.3559], ["Ge", 0.394, 0.6336, 0.3502], ["Si", 0.6217, 0.3751, 0.3553], ["Ge", 0.8912, 0.1068, 0.3477], ["Si", 0.6243, 0.8811, 0.342], ["Ge", 0.8941, 0.6093, 0.3494], ["Si", 0.0017, 0.2502, 0.3087], ["Ge", 0.2399, 0.0011, 0.3113], ["Si", 0.0099, 0.7496, 0.3117], ["Ge", 0.2541, 0.5079, 0.3097], ["Si", 0.5042, 0.2572, 0.3106], ["Ge", 0.7536, 0.0063, 0.3066], ["Si", 0.5049, 0.7514, 0.307], ["Ge", 0.748, 0.4941, 0.3118], ["Si", 0.1223, 0.125, 0.2697], ["Ge", 0.3778, 0.375, 0.2697], ["Si", 0.1223, 0.625, 0.2697], ["Ge", 0.3778, 0.875, 0.2697], ["Si", 0.6223, 0.125, 0.2697], ["Ge", 0.8778, 0.375, 0.2697], ["Si", 0.6223, 0.625, 0.2697], ["Ge", 0.8778, 0.875, 0.2697], ["Si", 0.0027, 0.0, 0.2312], ["Ge", 0.2472, 0.25, 0.2312], ["Si", 0.0027, 0.5, 0.2312], ["Ge", 0.2472, 0.75, 0.2312], ["Si", 0.5027, 0.0, 0.2312], ["Ge", 0.7472, 0.25, 0.2312], ["Si", 0.5027, 0.5, 0.2312], ["Ge", 0.7472, 0.75, 0.2312], ["Si", 0.1223, 0.375, 0.1926], ["Ge", 0.3778, 0.125, 0.1926], ["Si", 0.1223, 0.875, 0.1926], ["Ge", 0.3778, 0.625, 0.1926], ["Si", 0.6223, 0.375, 0.1926], ["Ge", 0.8778, 0.125, 0.1926], ["Si", 0.6223, 0.875, 0.1926], ["Ge", 0.8778, 0.625, 0.1926], ["Si", 0.0027, 0.25, 0.1541], ["Ge", 0.2472, 0.0, 0.1541], ["Si", 0.0027, 0.75, 0.1541], ["Ge", 0.2472, 0.5, 0.1541], ["Si", 0.5027, 0.25, 0.1541], ["Ge", 0.7472, 0.0, 0.1541], ["Si", 0.5027, 0.75, 0.1541], ["Ge", 0.7472, 0.5, 0.1541], ["Si", 0.1223, 0.125, 0.1156], ["Ge", 0.3778, 0.375, 0.1156], ["Si", 0.1223, 0.625, 0.1156], ["Ge", 0.3778, 0.875, 0.1156], ["Si", 0.6223, 0.125, 0.1156], ["Ge", 0.8778, 0.375, 0.1156], ["Si", 0.6223, 0.625, 0.1156], ["Ge", 0.8778, 0.875, 0.1156], ["Si", 0.9966, 0.0044, 0.0764], ["Ge", 0.244, 0.2494, 0.075], ["Si", 0.0068, 0.4937, 0.0794], ["Ge", 0.2492, 0.7473, 0.0789], ["Si", 0.494, 0.0083, 0.0788], ["Ge", 0.7488, 0.2464, 0.0753], ["Si", 0.5063, 0.4985, 0.0755], ["Ge", 0.7454, 0.7501, 0.0772], ["Si", 0.1106, 0.3697, 0.037], ["Ge", 0.3726, 0.1237, 0.0359], ["Si", 0.1097, 0.8611, 0.0429], ["Ge", 0.3882, 0.6357, 0.0398], ["Si", 0.6185, 0.3678, 0.0351], ["Ge", 0.8909, 0.1395, 0.034], ["Si", 0.6143, 0.8852, 0.0433], ["Ge", 0.8824, 0.6162, 0.0439], ["Si", 0.0076, 0.3085, 0.9792], ["Ge", 0.2541, 0.9588, 0.005], ["Si", 0.0103, 0.7206, 0.003], ["Ge", 0.2295, 0.53, 0.0082], ["Si", 0.5121, 0.2261, 0.9952], ["Ge", 0.7255, 0.0216, 0.0037], ["Si", 0.4865, 0.7851, 0.0015], ["Ge", 0.7778, 0.4805, 0.0027], ["O", 0.5321, 0.9869, 0.7199], ["O", 0.8061, 0.3314, 0.8091], ["Nb", 0.4315, 0.2024, 0.8173], ["Ti", 0.3838, 0.0267, 0.7499], ["O", 0.1454, 0.1973, 0.4143], ["O", 0.6071, 0.3674, 0.7285], ["Nb", 0.4266, 0.5759, 0.5599], ["O", 0.5772, 0.7958, 0.7724], ["O", 0.5765, 0.7481, 0.9685], ["O", 0.3114, 0.4826, 0.9681], ["O", 0.1679, 0.0198, 0.8841], ["O", 0.2783, 0.2907, 0.6862], ["Nb", 0.9747, 0.5194, 0.7482], ["Nb", 0.7803, 0.7043, 0.8493], ["O", 0.351, 0.4374, 0.7425], ["O", 0.1548, 0.9618, 0.9641], ["O", 0.7506, 0.1395, 0.7469], ["O", 0.4713, 0.1487, 0.6634], ["O", 0.0588, 0.8277, 0.437], ["O", 0.2865, 0.3844, 0.891], ["Nb", 0.2805, 0.3426, 0.9399], ["O", 0.2879, 0.1475, 0.8378], ["O", 0.3991, 0.3678, 0.8264], ["O", 0.7675, 0.1051, 0.8429], ["Ti", 0.7499, 0.7321, 0.7505], ["O", 0.1631, 0.8397, 0.8383], ["Nb", 0.5509, 0.8692, 0.818], ["O", 0.1368, 0.878, 0.7272], ["O", 0.8557, 0.3874, 0.7391], ["O", 0.5038, 0.7132, 0.5796], ["O", 0.8666, 0.6377, 0.7302], ["O", 0.1039, 0.6387, 0.7497], ["Nb", 0.1898, 0.6543, 0.6307], ["Nb", 0.88, 0.9836, 0.8538], ["O", 0.9665, 0.0418, 0.43], ["O", 0.2057, 0.483, 0.6375], ["O", 0.6049, 0.0931, 0.4024], ["O", 0.8238, 0.3141, 0.8777], ["Nb", 0.37, 0.5956, 0.4725], ["O", 0.7984, 0.231, 0.4299], ["O", 0.3763, 0.1928, 0.765], ["Nb", 0.0981, 0.0687, 0.9295], ["O", 0.7002, 0.8349, 0.7077], ["O", 0.9658, 0.4922, 0.7978], ["O", 0.5397, 0.5195, 0.7816], ["O", 0.1224, 0.637, 0.9898], ["Nb", 0.4927, 0.5005, 0.7241], ["O", 0.0091, 0.0449, 0.8235], ["O", 0.1124, 0.3733, 0.9539], ["O", 0.5376, 0.1839, 0.861], ["O", 0.8635, 0.5614, 0.8651], ["O", 0.366, 0.8542, 0.7383], ["O", 0.9201, 0.7606, 0.9701], ["O", 0.1496, 0.6953, 0.6785], ["O", 0.338, 0.7185, 0.6311], ["O", 0.9828, 0.384, 0.4137], ["O", 0.3245, 0.9734, 0.633], ["Nb", 0.2711, 0.7134, 0.8292], ["O", 0.8445, 0.8478, 0.4067], ["O", 0.2931, 0.6966, 0.7809], ["O", 0.4287, 0.4574, 0.5975], ["O", 0.6157, 0.1285, 0.9851], ["O", 0.2232, 0.5335, 0.4756], ["O", 0.4949, 0.0194, 0.8005], ["O", 0.1554, 0.5826, 0.839], ["O", 0.2551, 0.9927, 0.7847], ["O", 0.2913, 0.0552, 0.7081], ["O", 0.9359, 0.0201, 0.8995], ["Ti", 0.1073, 0.0405, 0.7133], ["O", 0.8807, 0.3793, 0.98], ["O", 0.1186, 0.0923, 0.6649], ["O", 0.1218, 0.1735, 0.7425], ["Nb", 0.1058, 0.677, 0.4531], ["O", 0.9625, 0.5938, 0.4459], ["O", 0.6034, 0.2607, 0.7984], ["O", 0.224, 0.1767, 0.937], ["O", 0.4337, 0.2766, 0.9605], ["O", 0.3116, 0.8753, 0.5667], ["O", 0.1057, 0.7421, 0.5933], ["O", 0.8104, 0.8851, 0.7647], ["O", 0.3048, 0.239, 0.6173], ["O", 0.621, 0.4218, 0.858], ["O", 0.3683, 0.5743, 0.8503], ["O", 0.2549, 0.5934, 0.5699], ["O", 0.4219, 0.9074, 0.4053], ["Nb", 0.7482, 0.7528, 0.9534], ["O", 0.0712, 0.3649, 0.8584], ["Nb", 0.7266, 0.3005, 0.7582], ["O", 0.9957, 0.1761, 0.9592], ["O", 0.3542, 0.7027, 0.5178], ["Nb", 0.524, 0.5243, 0.8313], ["Nb", 0.5642, 0.0151, 0.6638], ["O", 0.462, 0.449, 0.6739], ["Nb", 0.2098, 0.7496, 0.5478], ["O", 0.1939, 0.3635, 0.7932], ["Nb", 0.2186, 0.3185, 0.7405], ["Nb", 0.1747, 0.0105, 0.8302], ["Nb", 0.9747, 0.2194, 0.4366], ["Nb", 0.2839, 0.1186, 0.6555], ["O", 0.1121, 0.7452, 0.5071], ["O", 0.4084, 0.82, 0.8421], ["O", 0.4987, 0.84, 0.6643], ["O", 0.6087, 0.6393, 0.7229], ["Nb", 0.4281, 0.8543, 0.6064], ["O", 0.7473, 0.9223, 0.9655], ["O", 0.9107, 0.8144, 0.85], ["O", 0.7789, 0.6713, 0.7986], ["O", 0.5543, 0.9652, 0.6101], ["O", 0.3879, 0.6585, 0.7116], ["O", 0.6985, 0.8858, 0.8433], ["O", 0.941, 0.0072, 0.711], ["Nb", 0.7844, 0.9873, 0.7231], ["Nb", 0.6869, 0.2552, 0.8478], ["O", 0.1323, 0.5934, 0.4052], ["O", 0.7473, 0.7461, 0.9036], ["Nb", 0.9155, 0.4136, 0.8458], ["O", 0.4679, 0.5116, 0.5136], ["O", 0.2938, 0.7261, 0.4408], ["Nb", 0.3425, 0.3858, 0.6418], ["O", 0.9995, 0.2427, 0.4825], ["O", 0.3722, 0.8647, 0.9875], ["O", 0.5994, 0.674, 0.8442], ["O", 0.4658, 0.5318, 0.4326], ["O", 0.0954, 0.4174, 0.7241], ["Nb", 0.2219, 0.7363, 0.7283], ["O", 0.7461, 0.5853, 0.9671], ["Nb", 0.2277, 0.4296, 0.8406], ["O", 0.6481, 0.6476, 0.4026], ["O", 0.7205, 0.0529, 0.6735], ["Nb", 0.513, 0.7913, 0.7154]]}, "structure_after_r2scan": {"lattice_angstrom": [[11.106, 0.0, 0.0], [0.0, 11.106, 0.0], [0.0, 0.0, 36.031]], "sites_fractional": [["Si", 0.9727, 0.9094, 0.4084], ["Ge", 0.2154, 0.25, 0.376], ["Si", 0.9992, 0.5211, 0.405], ["Ge", 0.3038, 0.793, 0.3896], ["Si", 0.5071, 0.9987, 0.3805], ["Ge", 0.7237, 0.1968, 0.3867], ["Si", 0.5418, 0.5446, 0.3885], ["Ge", 0.7518, 0.7457, 0.3754], ["Si", 0.1071, 0.3934, 0.3413], ["Ge", 0.3755, 0.1295, 0.3466], ["Si", 0.1127, 0.8801, 0.3554], ["Ge", 0.3908, 0.6332, 0.3483], ["Si", 0.6234, 0.3708, 0.3537], ["Ge", 0.8891, 0.1052, 0.3477], ["Si", 0.6242, 0.8786, 0.3406], ["Ge", 0.8966, 0.6045, 0.3497], ["Si", 0.9972, 0.2461, 0.3081], ["Ge", 0.2384, 0.9986, 0.3109], ["Si", 0.0084, 0.7477, 0.3116], ["Ge", 0.2536, 0.5072, 0.309], ["Si", 0.5032, 0.256, 0.3099], ["Ge", 0.753, 0.0052, 0.3063], ["Si", 0.5039, 0.7506, 0.3061], ["Ge", 0.7488, 0.4929, 0.3114], ["Si", 0.1223, 0.125, 0.2697], ["Ge", 0.3778, 0.375, 0.2697], ["Si", 0.1223, 0.625, 0.2697], ["Ge", 0.3778, 0.875, 0.2697], ["Si", 0.6223, 0.125, 0.2697], ["Ge", 0.8778, 0.375, 0.2697], ["Si", 0.6223, 0.625, 0.2697], ["Ge", 0.8778, 0.875, 0.2697], ["Si", 0.0027, 0.0, 0.2312], ["Ge", 0.2472, 0.25, 0.2312], ["Si", 0.0027, 0.5, 0.2312], ["Ge", 0.2472, 0.75, 0.2312], ["Si", 0.5027, 0.0, 0.2312], ["Ge", 0.7472, 0.25, 0.2312], ["Si", 0.5027, 0.5, 0.2312], ["Ge", 0.7472, 0.75, 0.2312], ["Si", 0.1223, 0.375, 0.1926], ["Ge", 0.3778, 0.125, 0.1926], ["Si", 0.1223, 0.875, 0.1926], ["Ge", 0.3778, 0.625, 0.1926], ["Si", 0.6223, 0.375, 0.1926], ["Ge", 0.8778, 0.125, 0.1926], ["Si", 0.6223, 0.875, 0.1926], ["Ge", 0.8778, 0.625, 0.1926], ["Si", 0.0027, 0.25, 0.1541], ["Ge", 0.2472, 0.0, 0.1541], ["Si", 0.0027, 0.75, 0.1541], ["Ge", 0.2472, 0.5, 0.1541], ["Si", 0.5027, 0.25, 0.1541], ["Ge", 0.7472, 0.0, 0.1541], ["Si", 0.5027, 0.75, 0.1541], ["Ge", 0.7472, 0.5, 0.1541], ["Si", 0.1223, 0.125, 0.1156], ["Ge", 0.3778, 0.375, 0.1156], ["Si", 0.1223, 0.625, 0.1156], ["Ge", 0.3778, 0.875, 0.1156], ["Si", 0.6223, 0.125, 0.1156], ["Ge", 0.8778, 0.375, 0.1156], ["Si", 0.6223, 0.625, 0.1156], ["Ge", 0.8778, 0.875, 0.1156], ["Si", 0.9954, 0.0059, 0.0756], ["Ge", 0.2447, 0.2499, 0.0749], ["Si", 0.0072, 0.4942, 0.0789], ["Ge", 0.249, 0.7489, 0.0782], ["Si", 0.4958, 0.0061, 0.0787], ["Ge", 0.7502, 0.2457, 0.0745], ["Si", 0.5066, 0.4992, 0.0752], ["Ge", 0.7455, 0.7506, 0.077], ["Si", 0.1185, 0.376, 0.0357], ["Ge", 0.3762, 0.1248, 0.0359], ["Si", 0.1119, 0.8662, 0.041], ["Ge", 0.3924, 0.6395, 0.0388], ["Si", 0.6235, 0.371, 0.0341], ["Ge", 0.8944, 0.1429, 0.0315], ["Si", 0.6179, 0.8873, 0.0421], ["Ge", 0.8841, 0.6189, 0.043], ["Si", 0.0177, 0.3105, 0.9795], ["Ge", 0.2626, 0.9603, 0.004], ["Si", 0.013, 0.7237, 0.0023], ["Ge", 0.2337, 0.5385, 0.0063], ["Si", 0.5151, 0.2285, 0.9959], ["Ge", 0.7255, 0.0247, 0.0024], ["Si", 0.4923, 0.7876, 0.0006], ["Ge", 0.7863, 0.4806, 0.0006], ["O", 0.57, 0.9985, 0.7144], ["O", 0.8394, 0.3529, 0.8038], ["Nb", 0.4661, 0.2146, 0.8126], ["Ti", 0.4139, 0.0396, 0.7475], ["O", 0.1369, 0.1859, 0.4116], ["O", 0.6493, 0.3859, 0.7229], ["Nb", 0.4559, 0.5886, 0.554], ["O", 0.6166, 0.8167, 0.7688], ["O", 0.581, 0.7477, 0.967], ["O", 0.3141, 0.5008, 0.964], ["O", 0.1855, 0.0214, 0.878], ["O", 0.3194, 0.3061, 0.6823], ["Nb", 0.0168, 0.5367, 0.7447], ["Nb", 0.8107, 0.7188, 0.849], ["O", 0.3904, 0.4563, 0.7367], ["O", 0.1754, 0.9765, 0.9605], ["O", 0.7904, 0.1572, 0.7409], ["O", 0.5134, 0.162, 0.6585], ["O", 0.0582, 0.8216, 0.4352], ["O", 0.3098, 0.4013, 0.8883], ["Nb", 0.2918, 0.3575, 0.938], ["O", 0.3237, 0.1557, 0.8329], ["O", 0.4359, 0.3803, 0.8236], ["O", 0.8005, 0.1208, 0.8306], ["Ti", 0.7901, 0.7467, 0.7487], ["O", 0.1907, 0.8492, 0.8277], ["Nb", 0.5837, 0.883, 0.8145], ["O", 0.1808, 0.8897, 0.7194], ["O", 0.8954, 0.4035, 0.7347], ["O", 0.5357, 0.7232, 0.5711], ["O", 0.9057, 0.6528, 0.727], ["O", 0.1405, 0.659, 0.747], ["Nb", 0.2285, 0.669, 0.6262], ["Nb", 0.9069, 0.9991, 0.8465], ["O", 0.9599, 0.0346, 0.4294], ["O", 0.2471, 0.4961, 0.6328], ["O", 0.6043, 0.0886, 0.4003], ["O", 0.859, 0.3228, 0.8718], ["Nb", 0.3791, 0.5906, 0.469], ["O", 0.7936, 0.2287, 0.4292], ["O", 0.4082, 0.2134, 0.7605], ["Nb", 0.1143, 0.0806, 0.9261], ["O", 0.7422, 0.8499, 0.705], ["O", 0.0017, 0.5087, 0.7939], ["O", 0.5763, 0.5326, 0.777], ["O", 0.1231, 0.6404, 0.9871], ["Nb", 0.5324, 0.518, 0.7189], ["O", 0.0406, 0.0564, 0.8169], ["O", 0.1257, 0.3726, 0.953], ["O", 0.5755, 0.1988, 0.8562], ["O", 0.8992, 0.5758, 0.861], ["O", 0.406, 0.8668, 0.7345], ["O", 0.9223, 0.7651, 0.9692], ["O", 0.195, 0.6983, 0.6757], ["O", 0.3737, 0.7402, 0.6267], ["O", 0.982, 0.3802, 0.4111], ["O", 0.3656, 0.9921, 0.6268], ["Nb", 0.3034, 0.7248, 0.8236], ["O", 0.8427, 0.8417, 0.4047], ["O", 0.3368, 0.7014, 0.7761], ["O", 0.4642, 0.4718, 0.5924], ["O", 0.6162, 0.1319, 0.9824], ["O", 0.2319, 0.5307, 0.4742], ["O", 0.5282, 0.0343, 0.796], ["O", 0.1887, 0.5945, 0.8346], ["O", 0.286, 0.0087, 0.7786], ["O", 0.3327, 0.068, 0.703], ["O", 0.955, 0.0435, 0.8919], ["Ti", 0.1493, 0.0543, 0.7077], ["O", 0.8917, 0.3842, 0.9762], ["O", 0.1593, 0.1036, 0.6597], ["O", 0.1607, 0.191, 0.7358], ["Nb", 0.1139, 0.6756, 0.4527], ["O", 0.9683, 0.5898, 0.4462], ["O", 0.637, 0.2742, 0.7926], ["O", 0.2346, 0.1901, 0.9262], ["O", 0.4323, 0.2836, 0.962], ["O", 0.3445, 0.8839, 0.5601], ["O", 0.1403, 0.7592, 0.5906], ["O", 0.8523, 0.902, 0.7617], ["O", 0.3487, 0.2548, 0.6132], ["O", 0.6595, 0.4384, 0.8517], ["O", 0.4016, 0.587, 0.8454], ["O", 0.2877, 0.6116, 0.5681], ["O", 0.4193, 0.904, 0.4028], ["Nb", 0.7529, 0.7551, 0.9522], ["O", 0.1038, 0.3745, 0.8516], ["Nb", 0.7658, 0.318, 0.7532], ["O", 0.0132, 0.1798, 0.9565], ["O", 0.3728, 0.706, 0.5117], ["Nb", 0.558, 0.5392, 0.8266], ["Nb", 0.6046, 0.0271, 0.6592], ["O", 0.5046, 0.4664, 0.669], ["Nb", 0.2371, 0.7637, 0.5442], ["O", 0.235, 0.3801, 0.7887], ["Nb", 0.2604, 0.3323, 0.7358], ["Nb", 0.2035, 0.0214, 0.8267], ["Nb", 0.9694, 0.2134, 0.4349], ["Nb", 0.3258, 0.1333, 0.6512], ["O", 0.133, 0.7482, 0.5042], ["O", 0.4367, 0.8354, 0.8366], ["O", 0.5442, 0.8509, 0.6595], ["O", 0.6491, 0.6564, 0.7198], ["Nb", 0.4674, 0.87, 0.6006], ["O", 0.7472, 0.9235, 0.9635], ["O", 0.9396, 0.8286, 0.8475], ["O", 0.8119, 0.6886, 0.7963], ["O", 0.5945, 0.9786, 0.6054], ["O", 0.4298, 0.6744, 0.7058], ["O", 0.7294, 0.904, 0.8404], ["O", 0.9816, 0.0196, 0.7067], ["Nb", 0.8257, 0.0021, 0.7194], ["Nb", 0.7222, 0.2686, 0.8419], ["O", 0.133, 0.587, 0.4037], ["O", 0.7629, 0.7465, 0.9006], ["Nb", 0.9502, 0.4282, 0.8411], ["O", 0.4845, 0.5149, 0.5075], ["O", 0.2935, 0.7236, 0.4377], ["Nb", 0.3843, 0.4022, 0.6364], ["O", 0.997, 0.2379, 0.4807], ["O", 0.3785, 0.866, 0.9851], ["O", 0.6296, 0.6925, 0.8385], ["O", 0.4636, 0.5246, 0.4271], ["O", 0.136, 0.435, 0.7204], ["Nb", 0.2641, 0.7483, 0.7238], ["O", 0.7533, 0.5877, 0.965], ["Nb", 0.2645, 0.443, 0.8372], ["O", 0.645, 0.644, 0.3991], ["O", 0.7623, 0.0597, 0.669], ["Nb", 0.5543, 0.8088, 0.7109]]}, "definitions": "The barrier for holes is the channel's valence edge less the insulator's, and that for electrons is the insulator's conduction edge less the channel's. By our own rule, the glass's valence edge passes over one filled level for every 20 anions, which in oxides usually puts it 0.2 to 0.7 eV under the highest, and with nitrogen can put it further. Its conduction edge passes over up to as many empty levels that are spread over fewer than ten atoms.", "run_times": ["r²SCAN and HSE06 on the channel's crystal in our DFT code (8 atoms): 40 s on 16 vCPUs (AMD EPYC).", "melt, quench and vibrations of the glass with PET-MAD, 6 runs (100 atoms): 1,045 to 1,788 s each on 4 vCPUs (Intel Xeon).", "r²SCAN relaxation of the glass in our DFT code, 6 runs (100 atoms): 202 to 709 s each on 16 vCPUs (AMD EPYC, Intel Xeon).", "levels of the glass in our DFT code, once with HSE06 and twice with dielectric-dependent PBE0, 6 runs (100 atoms): 362 to 829 s each on 16 vCPUs (AMD EPYC, Intel Xeon).", "melt and quench of the insulator on the channel with PET-MAD, 10 runs (218 atoms): 491 to 1,138 s each on 16 vCPUs (AMD EPYC, Intel Xeon).", "r²SCAN relaxation of the stack in our DFT code, 10 runs (218 atoms): 275 to 552 s each on 16 vCPUs (AMD EPYC, Intel Xeon)."]}